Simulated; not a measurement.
{"formula": "VCr3Al", "space_group": "Cm", "property": "altermagnetism and spin splitting", "method": {"name": "r²SCAN", "program": "dft", "known_error": "Its classing of a given order agreed with a second analysis for all 137 antiferromagnets in our tests, so it is as sure as the calculated order and structure."}, "notes": ["The remaining notes are on the crystal's structure and ground state.", "r²SCAN puts the magnetic metals Cr, Fe and Co too low in energy beside many of their compounds, so one that has been made can seem unstable, most of all where that element is among its competing phases.", "r²SCAN can give a metal moments that are too large, or that the real one lacks, and can choose the wrong order."], "values": {"is_altermagnet": false, "largest_spin_moment_within_a_sphere_μB": 2.43}, "structure": {"cell": {"a": 9.493, "b": 2.999, "c": 6.646, "beta": 134.78}, "sites": [["V", "2a", 0, 0, 0], ["Cr", "2a", 0.195, 0, 0.7763], ["Cr", "2a", 0.4158, 0, 0.6196], ["Cr", "2a", 0.6152, 0, 0.3987], ["Al", "2a", 0.8106, 0, 0.2006]], "relaxed_in": "r²SCAN", "starting_structure": "a calculated one from the Alexandria database"}, "ground_state": {"method": "r²SCAN", "program": "dft", "energy_above_hull_meV_per_atom": 58, "magnetic_order": "antiferromagnetic"}, "notes_on_the_results": {"notes": ["In the calculated order, spins are opposed in all of the Cr3–V pairs at 2.53 Å and in all of the Cr2–V pairs at 2.54 Å. An element's sites are numbered as they come in the structure. The real crystal's pattern can be another.", "It isn't an altermagnet, since a translation takes one spin's atoms to the other's, which makes the two spins' bands the same at every k-point. None of the orders that were searched is one."]}}